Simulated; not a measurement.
{"series": "Responses to fields and strains: Fluorite oxides with 1 Ca on cation sites and 1 anion vacancy, in a cell of 32 formula units, as a (111) film at +3% strain", "what_changes": "the host", "about": "These values are gathered from the members' own records, and the series may have further members that aren't given here. A pair of members is compared in the methods that have both. The methods disagree on it if two put it in opposite orders, each by more than any stated margin, and it's otherwise too close to tell if one is within that margin. Signs are counted likewise. A percentage is null where the mean size is within the margin. Agreement between methods doesn't show that they're right.", "quantities": [{"quantity": "the polar phase's static permittivity normal to the film", "methods_and_checks": ["DFT, for one domain at 0 K, from structures that the learned potential PET-MAD proposed. Each functional has its own relaxations. Against measurements, the static permittivity of stress-free cells in r²SCAN+rVV10 had errors of −31 to +145% (8 values) in HfO2 and its alloys and −11 to +27% (6 values) in ZrO2 and its alloys."], "members": [{"member": "Hf0.5Zr0.5O2", "r²SCAN+rVV10": 26.9, "r²SCAN": 28.2, "PBEsol": 28.9, "LDA": 26.2}, {"member": "HfO2", "r²SCAN+rVV10": 24.5, "r²SCAN": 24.8, "PBEsol": 26.2, "LDA": 24.7}, {"member": "ZrO2", "note": "In r²SCAN the polar cell lies 28% of the way from the pure phase to the tetragonal phase, so its piezoelectric constants can be far from an undistorted one's.", "r²SCAN+rVV10": 32.5, "r²SCAN": 34.7, "PBEsol": 34.4, "LDA": 32.6}], "agreement": {"margin": 0.3, "all methods": {"on_each_member's_sign": {"agree": 3, "disagree": 0}, "on_each_pair's_order": {"agree": 3, "disagree": 0}}, "r²SCAN against r²SCAN+rVV10": {"on_each_member's_sign": {"agree": 3, "disagree": 0}, "on_each_pair's_order": {"agree": 3, "disagree": 0}, "mean_difference": 1.27, "mean_absolute_difference_as_percent_of_the_mean_size": 4.5, "mean_absolute_difference_in_changes_between_members_as_percent_of_their_mean_size": 23.8}, "PBEsol against r²SCAN+rVV10": {"on_each_member's_sign": {"agree": 3, "disagree": 0}, "on_each_pair's_order": {"agree": 3, "disagree": 0}, "mean_difference": 1.87, "mean_absolute_difference_as_percent_of_the_mean_size": 6.7, "mean_absolute_difference_in_changes_between_members_as_percent_of_their_mean_size": 3.8}, "LDA against r²SCAN+rVV10": {"on_each_member's_sign": {"agree": 3, "disagree": 0}, "on_each_pair's_order": {"agree": 3, "disagree": 0}, "mean_difference": -0.133, "mean_absolute_difference_as_percent_of_the_mean_size": 1.2, "mean_absolute_difference_in_changes_between_members_as_percent_of_their_mean_size": 11.2}}}, {"quantity": "the polar phase's e33, in C/m²", "methods_and_checks": ["DFT, for one domain at 0 K, from structures that the learned potential PET-MAD proposed. Each functional has its own relaxations. Signs are for an axis along the polarisation, as counted from the fluorite structure. This quantity wasn't checked against measurements in HfO2 or ZrO2."], "members": [{"member": "Hf0.5Zr0.5O2", "r²SCAN+rVV10": -1.27, "r²SCAN": -1.56, "PBEsol": -1.22, "LDA": -1.09}, {"member": "HfO2", "r²SCAN+rVV10": -1.42, "r²SCAN": -2.13, "PBEsol": -1.39, "LDA": -1.1}, {"member": "ZrO2", "note": "In r²SCAN the polar cell lies 28% of the way from the pure phase to the tetragonal phase, so its piezoelectric constants can be far from an undistorted one's.", "r²SCAN+rVV10": -1.31, "r²SCAN": -1.49, "PBEsol": -1.28, "LDA": -1.22}], "agreement": {"margin": 0.015, "all methods": {"on_each_member's_sign": {"agree": 3, "disagree": 0}, "on_each_pair's_order": {"agree": 0, "disagree": 2, "too_close_to_tell": 1}}, "r²SCAN against r²SCAN+rVV10": {"on_each_member's_sign": {"agree": 3, "disagree": 0}, "on_each_pair's_order": {"agree": 2, "disagree": 1}, "mean_difference": -0.393, "mean_absolute_difference_as_percent_of_the_mean_size": 29.5, "mean_absolute_difference_in_changes_between_members_as_percent_of_their_mean_size": 353.3}, "PBEsol against r²SCAN+rVV10": {"on_each_member's_sign": {"agree": 3, "disagree": 0}, "on_each_pair's_order": {"agree": 3, "disagree": 0}, "mean_difference": 0.0367, "mean_absolute_difference_as_percent_of_the_mean_size": 2.8, "mean_absolute_difference_in_changes_between_members_as_percent_of_their_mean_size": 13.3}, "LDA against r²SCAN+rVV10": {"on_each_member's_sign": {"agree": 3, "disagree": 0}, "on_each_pair's_order": {"agree": 1, "disagree": 1, "too_close_to_tell": 1}, "mean_difference": 0.197, "mean_absolute_difference_as_percent_of_the_mean_size": 14.7, "mean_absolute_difference_in_changes_between_members_as_percent_of_their_mean_size": 153.3}}}, {"quantity": "the polar phase's d33 with its plane clamped, in pm/V", "methods_and_checks": ["DFT, for one domain at 0 K, from structures that the learned potential PET-MAD proposed. Each functional has its own relaxations. Signs are for an axis along the polarisation, as counted from the fluorite structure. This quantity wasn't checked against measurements in HfO2 or ZrO2."], "members": [{"member": "Hf0.5Zr0.5O2", "r²SCAN+rVV10": 2.46, "r²SCAN": 2.6, "PBEsol": 3.66, "LDA": 2.54}, {"member": "HfO2", "r²SCAN+rVV10": 3.29, "r²SCAN": 1.31, "PBEsol": 4.08, "LDA": 3.71}, {"member": "ZrO2", "note": "In r²SCAN the polar cell lies 28% of the way from the pure phase to the tetragonal phase, so its piezoelectric constants can be far from an undistorted one's.", "r²SCAN+rVV10": 5.53, "r²SCAN": 6.99, "PBEsol": 6.68, "LDA": 6.78}], "agreement": {"margin": 0.05, "all methods": {"on_each_member's_sign": {"agree": 3, "disagree": 0}, "on_each_pair's_order": {"agree": 2, "disagree": 1}}, "r²SCAN against r²SCAN+rVV10": {"on_each_member's_sign": {"agree": 3, "disagree": 0}, "on_each_pair's_order": {"agree": 2, "disagree": 1}, "mean_difference": -0.127, "mean_absolute_difference_as_percent_of_the_mean_size": 31.7, "mean_absolute_difference_in_changes_between_members_as_percent_of_their_mean_size": 112.1}, "PBEsol against r²SCAN+rVV10": {"on_each_member's_sign": {"agree": 3, "disagree": 0}, "on_each_pair's_order": {"agree": 3, "disagree": 0}, "mean_difference": 1.05, "mean_absolute_difference_as_percent_of_the_mean_size": 27.8, "mean_absolute_difference_in_changes_between_members_as_percent_of_their_mean_size": 13.4}, "LDA against r²SCAN+rVV10": {"on_each_member's_sign": {"agree": 3, "disagree": 0}, "on_each_pair's_order": {"agree": 3, "disagree": 0}, "mean_difference": 0.583, "mean_absolute_difference_as_percent_of_the_mean_size": 15.5, "mean_absolute_difference_in_changes_between_members_as_percent_of_their_mean_size": 38.1}}}, {"quantity": "the monoclinic phase's static permittivity normal to the film, with its long axis (when stress-free) at about 55° to the film's normal, its twofold axis at about 55° to the film's normal and the normal within its obtuse angle", "methods_and_checks": ["DFT, for one domain at 0 K, from structures that the learned potential PET-MAD proposed. Each functional has its own relaxations. Against measurements, the static permittivity of stress-free cells in r²SCAN+rVV10 had errors of −31 to +145% (8 values) in HfO2 and its alloys and −11 to +27% (6 values) in ZrO2 and its alloys."], "members": [{"member": "Hf0.5Zr0.5O2", "r²SCAN+rVV10": 20.2, "r²SCAN": 20.6, "PBEsol": 21.1, "LDA": 19.9}, {"member": "HfO2", "r²SCAN+rVV10": 18.8, "r²SCAN": 19.2, "PBEsol": 19.7, "LDA": 18.8}, {"member": "ZrO2", "r²SCAN+rVV10": 21.6, "r²SCAN": 22.0, "PBEsol": 22.4, "LDA": 21.0}], "agreement": {"margin": 0.2, "all methods": {"on_each_member's_sign": {"agree": 3, "disagree": 0}, "on_each_pair's_order": {"agree": 3, "disagree": 0}}, "r²SCAN against r²SCAN+rVV10": {"on_each_member's_sign": {"agree": 3, "disagree": 0}, "on_each_pair's_order": {"agree": 3, "disagree": 0}, "mean_difference": 0.4, "mean_absolute_difference_as_percent_of_the_mean_size": 2.0, "mean_absolute_difference_in_changes_between_members_as_percent_of_their_mean_size": 0.0}, "PBEsol against r²SCAN+rVV10": {"on_each_member's_sign": {"agree": 3, "disagree": 0}, "on_each_pair's_order": {"agree": 3, "disagree": 0}, "mean_difference": 0.867, "mean_absolute_difference_as_percent_of_the_mean_size": 4.3, "mean_absolute_difference_in_changes_between_members_as_percent_of_their_mean_size": 3.6}, "LDA against r²SCAN+rVV10": {"on_each_member's_sign": {"agree": 3, "disagree": 0}, "on_each_pair's_order": {"agree": 3, "disagree": 0}, "mean_difference": -0.3, "mean_absolute_difference_as_percent_of_the_mean_size": 1.5, "mean_absolute_difference_in_changes_between_members_as_percent_of_their_mean_size": 21.4}}}, {"quantity": "the tetragonal phase's static permittivity normal to the film, with its fourfold axis at about 55° to the film's normal", "methods_and_checks": ["DFT, for one domain at 0 K, from structures that the learned potential PET-MAD proposed. Each functional has its own relaxations. Against measurements, the static permittivity of stress-free cells in r²SCAN+rVV10 had errors of −31 to +145% (8 values) in HfO2 and its alloys and −11 to +27% (6 values) in ZrO2 and its alloys."], "members": [{"member": "HfO2", "note": "In every method the tetragonal cell has distorted with the cell's own period, and only 15% of the Hf and Zr that could have eight bonds keep them. That can halve its permittivity.", "r²SCAN+rVV10": 22.1, "r²SCAN": 22.8, "PBEsol": 23.5, "LDA": 22.1}, {"member": "ZrO2", "note": "In every method the tetragonal cell has distorted with the cell's own period, and only 22 to 29% of the Hf and Zr that could have eight bonds keep them. That can halve its permittivity. The tetragonal phase's ions don't respond linearly to fields of ±1 MV/cm in r²SCAN+rVV10, so its linear values may hold only for much smaller ones.", "r²SCAN+rVV10": 29.2, "PBEsol": 29.9, "LDA": 25.9}], "agreement": {"margin": 0.3, "all methods": {"on_each_member's_sign": {"agree": 2, "disagree": 0}, "on_each_pair's_order": {"agree": 1, "disagree": 0}}, "PBEsol against r²SCAN+rVV10": {"on_each_member's_sign": {"agree": 2, "disagree": 0}, "on_each_pair's_order": {"agree": 1, "disagree": 0}, "mean_difference": 1.05, "mean_absolute_difference_as_percent_of_the_mean_size": 4.1, "mean_absolute_difference_in_changes_between_members_as_percent_of_their_mean_size": 9.9}, "LDA against r²SCAN+rVV10": {"on_each_member's_sign": {"agree": 2, "disagree": 0}, "on_each_pair's_order": {"agree": 1, "disagree": 0}, "mean_difference": -1.65, "mean_absolute_difference_as_percent_of_the_mean_size": 6.4, "mean_absolute_difference_in_changes_between_members_as_percent_of_their_mean_size": 46.5}}}]}